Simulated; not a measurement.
{"formula": "KBaAu2H6", "space_group": "C2/c", "property": "Bader charges", "method": {"name": "r²SCAN, with Bader's analysis of the density", "program": "our DFT code", "known_error": "In our tests on over 100 crystals, our DFT code's and VASP's mean charges of an element differed by 0.01 e in the median, and by about 0.3 e at most, in perchlorates, where our DFT code's match a calculation with all the electrons."}, "notes": ["Sites are numbered by element in the order of the structure's list, and are given only where an element's atoms differ by 0.05 e or more.", "A Bader charge is not an oxidation state: in a salt it's usually smaller, and in an alloy it also counts how the atoms share the space.", "Our own script averages the atoms' charges, and gives any maximum of the density on a bond between two like atoms of a non-metal or metalloid to those atoms.", "Electrons between the atoms, as in an electride, count as an atom's unless the density has a maximum there.", "The values leave out spin–orbit coupling."], "structure": {"cell": {"a": 8.691, "b": 11.548, "c": 6.405, "beta": 105.42}, "sites": [["K", "4e", 0, 0.0944, 0.25], ["Ba", "4e", 0, 0.6337, 0.25], ["Au", "8f", 0.1824, 0.3548, 0.3168], ["H", "8f", 0.0435, 0.1307, 0.7392], ["H", "8f", 0.1887, 0.2505, 0.144], ["H", "8f", 0.1978, 0.4613, 0.4951]], "relaxed_in": "r²SCAN", "starting_structure": "a calculated one from the Alexandria database"}, "values": {"mean_charges_e": {"K": 0.8, "Ba": 1.44, "Au": -0.4, "H": -0.24}, "charges_of_unlike_sites_e": {"H1": -0.07, "H2": -0.32, "H3": -0.33}, "mean_basin_volumes_Å3": {"K": 21.0, "Ba": 27.1, "Au": 28.8, "H": 8.2}}, "ground_state": {"method": "r²SCAN", "program": "our DFT code", "energy_above_hull_meV_per_atom": 46, "magnetic_order": "none"}, "run_times": {"this_property": ["Our DFT code, r²SCAN single point with Bader charges (20 atoms, 288 k-points): 10 s on 16 vCPUs (AMD EPYC)."]}}